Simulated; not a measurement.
{"formula": "Y10FeAl3", "space_group": "P6_3/mmc", "property": "Bader charges", "method": {"name": "r²SCAN, with Bader's analysis of the density", "program": "our DFT code", "known_error": "In our tests on over 100 crystals, our DFT code's and VASP's mean charges of an element differed by 0.01 e in the median, and by about 0.3 e at most, in perchlorates, where our DFT code's match a calculation with all the electrons."}, "notes": ["Sites are numbered by element in the order of the structure's list, and are given only where an element's atoms differ by 0.05 e or more.", "A range is over the atoms of one site, which the magnetic order or its distortion makes unlike.", "A Bader charge is not an oxidation state: in a salt it's usually smaller, and in an alloy it also counts how the atoms share the space.", "Our own script averages the atoms' charges, and gives any maximum of the density on a bond between two like atoms of a non-metal or metalloid to those atoms.", "Electrons between the atoms, as in an electride, count as an atom's unless the density has a maximum there.", "The remaining notes are on the crystal's structure and ground state.", "r²SCAN puts the magnetic metals Cr, Fe and Co too low in energy beside many of their compounds, so one that has been made can seem unstable, most of all where that element is among its competing phases.", "r²SCAN can give a metal moments that are too large, or that the real one lacks, and can choose the wrong order."], "caution": "The crystal's structure or ground state is in some doubt; see the notes after the results.", "values": {"mean_charges_e": {"Y": 0.94, "Fe": -2.86, "Al": -1.9}, "charges_of_unlike_sites_e": {"Y1": 1.09, "Y2": {"from": 0.54, "to": 0.68}, "Y3": 1.07}, "mean_basin_volumes_Å3": {"Y": 23.2, "Fe": 34.2, "Al": 36.2}, "electrons_outside_the_atoms_per_formula_unit": 0.82}, "structure": {"cell": {"a": 9.57, "c": 9.675}, "sites": [["Y", "2a", 0, 0, 0], ["Y", "6h", 0.5406, 0.0812, 0.25], ["Y", "12k", 0.2083, 0.4166, 0.0619], ["Fe", "2c", "1/3", "2/3", 0.25], ["Al", "6h", 0.8883, 0.7766, 0.25]], "relaxed_in": "r²SCAN", "starting_structure": "a guess, made by putting other elements into another crystal's structure, and relaxing or resizing it with learned potentials"}, "ground_state": {"method": "r²SCAN", "program": "our DFT code", "energy_above_hull_meV_per_atom": 32, "magnetic_order": "antiferromagnetic"}, "notes_on_the_results": {"notes": ["The density has maxima away from the nuclei, whose 0.82 electrons per formula unit belong to no atom.", "The basins leave out 2% of the cell, where the density is under 0.001 electrons per bohr³ or belongs to no atom.", "The remaining notes are on the crystal's structure and ground state.", "In its magnetic order, a distortion shifts atoms by up to 0.02 Å, which is averaged out in the structure that is given."]}, "run_times": {"this_property": ["Our DFT code, r²SCAN single point with Bader charges (56 atoms, 108 k-points, spin-polarised): 14 min on 16 vCPUs (AMD EPYC)."]}}